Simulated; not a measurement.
{"formula": "Y8Si3Te4S", "space_group": "R-3m", "property": "plasma frequency and Fermi velocity", "method": {"name": "r²SCAN+rVV10", "program": "The DFT code and BoltzTraP2 26.3.1", "known_error": "In our tests on 28 metals, its plasma frequencies missed the measured ones by 13% in the median and were mostly too high, most of all in the magnets Fe and FeSn, at 1.7 and 2.6 times the measured."}, "notes": ["BoltzTraP2 interpolated the bands from 417 irreducible k-points. The sums over the Fermi surface are at 300 K, without spin–orbit coupling. The plasma frequency is Drude's, unscreened. All electrons are taken to have one mean free path λ, which isn't calculated. Correlations that make electrons heavier are left out."], "structure": {"cell": {"a": 8.355, "c": 21.124}, "sites": [["Y", "6c", 0, 0, 0.24], ["Y", "18h", 0.1646, 0.8354, 0.0944], ["Si", "9d", 0.5, 0, 0.5], ["Te", "3a", 0, 0, 0], ["Te", "9e", 0.5, 0, 0], ["S", "3b", 0, 0, 0.5]], "relaxed_in": "r²SCAN+rVV10", "starting_structure": "a calculated one from the Alexandria database"}, "values": {"plasma_frequency_eV": 3.24, "rms_fermi_velocity_1e5_m_per_s": 6.16, "resistivity_times_mean_free_path_1e-16_ohm_m2": 29.6, "lowest_plasma_frequency_eV": 2.79, "highest_plasma_frequency_eV": 3.44, "resistivity_times_mean_free_path_along_best_axis_1e-16_ohm_m2": 26.9, "resistivity_times_mean_free_path_along_worst_axis_1e-16_ohm_m2": 37.2}, "ground_state": {"method": "r²SCAN+rVV10", "program": "dft", "energy_above_hull_meV_per_atom": 5, "magnetic_order": "none"}, "notes_on_the_results": {"notes": ["The plasma frequency is 3.44 eV in the ab plane and 2.79 along c, with a root mean square of 3.24. On their own k-mesh, these sums have 0.28 states per eV and atom at the Fermi level.", "The resistivity times λ is 26.9 × 10⁻¹⁶ Ω m² in the ab plane and 37.2 along c, with a harmonic mean of 29.6."]}, "run_times": {"this_property": ["r²SCAN+rVV10 single point with band energies, 7 runs (16 atoms, 5×5×5 k-mesh): from 10 s (bands at 32 k-points) to 38 s (bands at 417 k-points) on 16 vCPUs (AMD EPYC), summing to 3.2 min.", "BoltzTraP2, band interpolation and Boltzmann transport, 4 runs (16 atoms, 4 bands): from 3 s (65 irreducible k-points) to 4 s (32 irreducible k-points) on 4 vCPUs (AMD EPYC), summing to 13 s.", "Together these used 52 vCPU-minutes."]}}